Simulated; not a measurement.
{"formula": "C18H12Cl2N2O", "space_group": "P-1", "property": "Bader charges", "method": {"name": "r²SCAN+rVV10, with Bader's analysis of the density", "program": "our DFT code", "known_error": "In our tests on over 100 crystals, our DFT code's and VASP's mean charges of an element differed by 0.01 e in the median, and by about 0.3 e at most, in perchlorates, where our DFT code's match a calculation with all the electrons."}, "notes": ["Sites are numbered by element in the order of the structure's list, and are given only where an element's atoms differ by 0.05 e or more.", "A Bader charge is not an oxidation state: in a salt it's usually smaller, and in an alloy it also counts how the atoms share the space.", "Our own script averages the atoms' charges, and gives any maximum of the density on a bond between two like atoms of a non-metal or metalloid to those atoms.", "The remaining notes are on the crystal's structure and ground state.", "In a crystal of molecules, the gap in r²SCAN+rVV10 was typically 35 to 45% narrower than by G₀W₀ in our tests."], "structure": {"cell": {"a": 9.419, "b": 9.33, "c": 9.449, "alpha": 89.45, "beta": 117.24, "gamma": 90.62}, "sites": [["C", "2i", 0.0349, 0.1982, 0.1761], ["C", "2i", 0.0456, 0.7879, 0.542], ["C", "2i", 0.0844, 0.1582, 0.0649], ["C", "2i", 0.0911, 0.2542, 0.4535], ["C", "2i", 0.1435, 0.2045, 0.3381], ["C", "2i", 0.1417, 0.9068, 0.6322], ["C", "2i", 0.2052, 0.492, 0.988], ["C", "2i", 0.2089, 0.5542, 0.1222], ["C", "2i", 0.2442, 0.1255, 0.1163], ["C", "2i", 0.2744, 0.4933, 0.7647], ["C", "2i", 0.3026, 0.1666, 0.3867], ["C", "2i", 0.2998, 0.4457, 0.5489], ["C", "2i", 0.2888, 0.5534, 0.9124], ["C", "2i", 0.2988, 0.6785, 0.1826], ["C", "2i", 0.3542, 0.1276, 0.2768], ["C", "2i", 0.3564, 0.5352, 0.6765], ["C", "2i", 0.3824, 0.6755, 0.9788], ["C", "2i", 0.3888, 0.738, 0.1142], ["H", "2i", 0.0011, 0.1552, 0.9393], ["H", "2i", 0.0881, 0.7713, 0.8633], ["H", "2i", 0.0808, 0.7338, 0.4625], ["H", "2i", 0.0909, 0.9734, 0.6936], ["H", "2i", 0.1346, 0.3962, 0.9385], ["H", "2i", 0.1402, 0.5084, 0.1776], ["H", "2i", 0.3259, 0.4388, 0.4496], ["H", "2i", 0.3865, 0.1662, 0.5121], ["H", "2i", 0.444, 0.6194, 0.7024], ["H", "2i", 0.4779, 0.0995, 0.3148], ["H", "2i", 0.4494, 0.7246, 0.9234], ["H", "2i", 0.461, 0.8332, 0.1644], ["O", "2i", 0.2721, 0.939, 0.6404], ["N", "2i", 0.1727, 0.3861, 0.6939], ["N", "2i", 0.1897, 0.3561, 0.5626], ["Cl", "2i", 0.3066, 0.0835, 0.9756], ["Cl", "2i", 0.2947, 0.7626, 0.344]], "relaxed_in": "r²SCAN+rVV10", "starting_structure": "a measured one from the Crystallography Open Database"}, "values": {"mean_charges_e": {"C": 0.12, "H": 0.09, "O": -1.19, "N": -0.81, "Cl": -0.24}, "charges_of_unlike_sites_e": {"C1": -0.03, "C2": 0.01, "C3": 0.01, "C4": 0.36, "C5": -0.01, "C6": 0.97, "C7": -0.03, "C8": 0.0, "C9": 0.03, "C10": 0.55, "C11": -0.02, "C12": 0.35, "C13": 0.0, "C14": 0.02, "C15": 0.0, "C16": 0.01, "C17": -0.03, "C18": 0.01, "H1": 0.09, "H2": 0.09, "H3": 0.11, "H4": 0.05, "H5": 0.09, "H6": 0.07, "H7": 0.11, "H8": 0.09, "H9": 0.09, "H10": 0.13, "H11": 0.08, "H12": 0.09, "N1": -0.71, "N2": -0.91}, "mean_basin_volumes_Å3": {"C": 10.3, "H": 6.2, "O": 19.9, "N": 13.6, "Cl": 29.5}}, "ground_state": {"method": "r²SCAN+rVV10", "program": "our DFT code", "energy_above_hull_meV_per_atom": 331, "magnetic_order": "none"}, "notes_on_the_results": {"notes": ["The remaining notes are on the crystal's structure and ground state.", "Its volume ends 8% smaller than in the measured structure from which it began. The calculation leaves out thermal and zero-point expansion."]}, "run_times": {"this_property": ["Our DFT code, r²SCAN+rVV10 single point with Bader charges (70 atoms, 4×4×4 k-mesh): 61 s on 16 vCPUs (Intel Xeon)."]}}